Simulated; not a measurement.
{"formula": "BaLaMnO4", "space_group": "Pnma", "property": "a calculation that gave no result", "of": {"calculation": "magnetocrystalline anisotropy", "settings": {"functional": "r2SCAN", "self-consistent": false}}, "method": {"name": "magnetocrystalline anisotropy, for the crystal as relaxed in r²SCAN+U (U = 1.7 eV on Mn)", "program": "dft"}, "notes": ["The remaining notes are on the crystal's structure and ground state.", "In our tests on oxides, the gap in r²SCAN with a U missed measured ones by 0.5 eV on average, and was about as often too wide as too narrow.", "r²SCAN+U can choose the wrong magnetic order, or give one to a crystal that really has none."], "caution": "The crystal's structure or ground state is in some doubt; see the notes after the results.", "structure": {"cell": {"a": 6.965, "b": 5.745, "c": 10.289}, "sites": [["Ba", "4c", 0.1559, 0.25, 0.4249], ["La", "4c", 0.0087, 0.25, 0.7911], ["Mn", "4c", 0.1683, 0.25, 0.0778], ["O", "4a", 0, 0, 0], ["O", "4c", 0.3453, 0.25, 0.9183], ["O", "8d", 0.2214, 0.5198, 0.6827]], "relaxed_in": "r²SCAN+U (U = 1.7 eV on Mn)", "starting_structure": "a guess, made by putting other elements into another crystal's structure, and relaxing or resizing it with learned potentials"}, "ground_state": {"method": "r²SCAN+U", "program": "dft", "energy_above_hull_meV_per_atom": 0, "magnetic_order": "antiferromagnetic"}, "notes_on_the_results": {"notes": ["The anisotropy is not settled, since the spins' response to spin–orbit coupling comes out unstable. An unstable response may be the method's fault, or the calculated collinear order may be no minimum.", "The remaining notes are on the crystal's structure and ground state.", "In rougher runs, whose k-points may differ, another magnetic order lies only 1.7 meV per Mn above the one that is given, and has a gap in r²SCAN+U that is about 0.4 eV narrower."]}, "run_times": {"this_calculation": ["r²SCAN single point with force-theorem magnetic anisotropy, stopped by an error, 3 runs (28 atoms, 24 k-points, spin-polarised): 1.7 to 3.2 min each on 16 vCPUs (Intel Xeon), summing to 6.9 min."]}}